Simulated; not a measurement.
{"formula": "Pd2Ag3Au4", "space_group": "C2/m", "property": "orbital make-up of the electronic states", "method": {"name": "r²SCAN, with Löwdin's projections of the states", "program": "our DFT code", "known_error": "In our tests on 61 crystals, our DFT code and VASP agreed within 0.05 eV on a centre and 1 point on a share nine times in ten, but another choice of orbitals often changes a share by 10 to 60% of itself, and typically moves a centre by 0.1 eV, or by 0.3 for an early metal's d and 0.7 for a metal's p."}, "notes": ["Our DFT code projects the states on free atoms' orbitals, made orthogonal by Löwdin's method, and our own script averages over energy, so counts and shares are approximate.", "A shell's centre is the mean energy of the middle 80% of its filled states, over all its element's atoms, and its marks are the means around their 10% and 90% points. Its count includes its share of the bonds, so a formally empty shell has one too.", "Energies are from the Fermi level, and states are counted down to −12 eV. A shell may have gaps between its marks, so its centre is a mean and needn't be a level. Weight in a distant band can pull a mark far out, and the centre too.", "Densities of states are of both spins, and are converged to about 5%, except beside narrow peaks and in dips. Those at the Fermi level are averaged over about 0.1 eV, so beside a steep edge they take in its tail.", "These states are calculated without spin–orbit coupling, which would split Au 5d."], "caution": "Some of these results are doubtful; see the notes after them.", "values": {"filled_shells": {"Pd 4d": {"electrons_per_atom": 9.5, "centre_eV": -2.12, "lower_mark_eV": -4.7, "upper_mark_eV": -0.9}, "Ag 4d": {"electrons_per_atom": 9.9, "centre_eV": -4.47, "lower_mark_eV": -6.0, "upper_mark_eV": -2.6}, "Au 5d": {"electrons_per_atom": 9.8, "centre_eV": -4.18, "lower_mark_eV": -6.0, "upper_mark_eV": -2.1}}, "states_at_the_fermi_level_per_eV_per_atom": 0.26, "mean_states_per_eV_per_atom_in_ranges_from_the_fermi_level": {"−1.5 to 0 eV": 0.84, "−0.3 to 0 eV": 0.27, "0 to 0.3 eV": 0.26, "0 to 1.5 eV": 0.27}, "shares_at_the_fermi_level_percent": {"Pd 4d": 23, "Au 5d": 14, "Ag 4d": 6, "the rest": 58}, "states_at_the_fermi_level_per_eV_per_atom_of_its_element": {"Pd 4d": 0.27, "Ag 4d": 0.046, "Au 5d": 0.079}}, "structure": {"cell": {"a": 12.276, "b": 4.128, "c": 6.301, "beta": 108.69}, "sites": [["Pd", "4i", 0.3343, 0, 0.999], ["Ag", "2a", 0, 0, 0], ["Ag", "4i", 0.1132, 0, 0.6718], ["Au", "4i", 0.2232, 0, 0.3256], ["Au", "4i", 0.445, 0, 0.6689]], "relaxed_in": "r²SCAN", "starting_structure": "a calculated one from the Alexandria database"}, "ground_state": {"method": "r²SCAN", "program": "our DFT code", "energy_above_hull_meV_per_atom": 10, "magnetic_order": "none"}, "notes_on_the_results": {"notes": ["Within 1.5 eV of the Fermi level the density of states, per eV and atom and averaged over about 0.1 eV, is highest (1.97) at −1.25 eV. It stays above half of that from −1.53 to −0.93 eV, which reaches beyond those 1.5 eV. Within 1.5 eV of the Fermi level it is lowest (0.25) at +0.35 eV.", "The rest of the states lies in shells that aren't named, such as most elements' outer s, or in no orbital, as between the atoms. At the Fermi level it is so large that the named shells are a poor description. Most metals' empty p shells aren't projected on, so their neighbours' counts and shares take in part of that weight.", "The remaining notes are on the crystal's structure and ground state.", "Another structure of this formula, one from Alexandria in space group C2/m too but with its atoms arranged differently, lies 8 meV per atom below the crystal."]}, "run_times": {"this_property": ["Our DFT code, r²SCAN single point with density of states (9 atoms, 486 k-points, 3,179-point k-mesh for the density of states): 89 s on 16 vCPUs (Intel Xeon)."]}}